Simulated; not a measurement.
{"formula": "Cs3Sr(BO3)2", "space_group": "P-3m1", "property": "Bader charges", "method": {"name": "r²SCAN, with Bader's analysis of the density", "program": "our DFT code", "known_error": "In our tests on over 100 crystals, our DFT code's and VASP's mean charges of an element differed by 0.01 e in the median, and by about 0.3 e at most, in perchlorates, where our DFT code's match a calculation with all the electrons."}, "notes": ["A Bader charge is not an oxidation state: in a salt it's usually smaller, and in an alloy it also counts how the atoms share the space.", "Our own script averages the atoms' charges, and gives any maximum of the density on a bond between two like atoms of a non-metal or metalloid to those atoms.", "Electrons between the atoms, as in an electride, count as an atom's unless the density has a maximum there.", "The remaining notes are on the crystal's structure and ground state.", "r²SCAN can give a metal moments that are too large, or that the real one lacks, and can choose the wrong order."], "caution": "The crystal's structure or ground state is in some doubt; see the notes after the results.", "values": {"mean_charges_e": {"Cs": 0.85, "Sr": 1.66, "B": 2.39, "O": -1.5}, "mean_basin_volumes_Å3": {"Cs": 34.5, "Sr": 17.0, "B": 1.7, "O": 17.9}}, "structure": {"cell": {"a": 6.01, "c": 7.444}, "sites": [["Cs", "1a", 0, 0, 0], ["Cs", "2d", "1/3", "2/3", 0.2594], ["Sr", "1b", 0, 0, 0.5], ["B", "2d", "1/3", "2/3", 0.6955], ["O", "6i", 0.2009, 0.7991, 0.694]], "relaxed_in": "r²SCAN", "starting_structure": "a calculated one from the Alexandria database"}, "ground_state": {"method": "r²SCAN", "program": "our DFT code", "energy_above_hull_meV_per_atom": 42, "magnetic_order": "ferromagnetic", "kind_of_order_is_decided_in_this_method": false}, "notes_on_the_results": {"notes": ["The remaining notes are on the crystal's structure and ground state.", "The magnetic order is undecided, since a rougher run with opposed spins, which are slight within the atomic spheres, ended near or below parallel spins and wasn't followed up.", "The ground state's Fermi level lies about 0.1 eV above a gap of about 0.4 eV, with 1 electron between them for every 12 atoms, and about 0.2 eV below a gap of about 3.3 eV, with 1 hole between them for every 12 atoms. The crystal's carriers and moments are those of holes in its anions' p bands. A functional without exact exchange spreads such holes too far, and so can a hybrid on the same symmetric structure. A real crystal would probably trap them, on single anions or in bonds between two, and not be a magnetic metal."]}, "run_times": {"this_property": ["Our DFT code, r²SCAN single point with Bader charges (12 atoms, 448 k-points, spin-polarised): 16 s on 16 vCPUs (Intel Xeon)."]}}